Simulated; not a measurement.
{"property": "XPS core-level shifts at a defect", "host": "rutile GeO₂", "formula": "GeO2", "space_group": "P4_2/mnm", "defect": "As on a site of Ge next to a vacancy of O", "symbol": "As_Ge–v_O(-1)", "charge": -1, "series": ["Core-level shifts of As in rutile GeO₂", "Core-level shifts of the host's atoms around a guest on a site of Ge next to a vacancy of O in rutile GeO₂"], "method": "Every value is calculated by DFT, and not measured, in the plane-wave PAW program VASP 6.6.1. The cell has 144 sites, on a lattice from r²SCAN in our DFT code, with one mean-value k-point, a cutoff of 410 eV, a finer grid for the density than usual and the PAW files As_GW, Ge_d_GW and O. The start is the lowest state of this charge in an earlier search of many sites, shapes and spins, in r²SCAN and HSE06. Its relaxation is in the meta-GGA r²SCAN, as a closed shell. That state's bonds, charges and core levels are used to choose at most three atoms, within 5.5 Å of the defect. On that structure, r²SCAN, the screened hybrid HSE06 and the GGA PBEsol give each one's binding energy as the difference of two total energies (ΔSCF), without and with a whole core hole. Its electron leaves the cell, the valence electrons relax, and the atoms and the other core electrons are held. The hole has no spin, and there is no spin–orbit coupling. Such an energy holds a constant of the PAW file, so only its shift is given, from a reference in the same supercell. Our own code aligns each cell with the perfect one by its far atoms' core levels, and takes out the potential of a charged defect's images, as Kumagai and Oba's point charges (Phys. Rev. B 89, 195205) in the crystal's calculated static permittivity. Bader charges are from critic2, with the smooth valence density summed in the whole density's basins, so they can differ from all-electron ones. The warm-ups start from neutral atoms' density, which in a charged cell draws a harmless warning from VASP's mixer (BRMIX).", "definitions": "A positive shift is to a higher binding energy. It's that between two peaks of one sample, with one Fermi level, in the limit of few defects. A defect that moves the Fermi level also moves all the peaks together, which isn't counted. A charged defect's own potential is counted, with no screening by free carriers or by a nearby defect of the other sign. The initial-state part is from the Kohn–Sham core level in the ground state, and the screening part is the rest, which is negative where the electrons screen the hole better than at the reference. The final state is the one that an SCF with a closed shell reached, and there are no satellites, widths or intensities. Few atoms lie beside a dilute defect, so a shift doesn't show that its peak could be seen. A small v is a vacancy.", "lab_check": "This method missed its lab check, whose mark was a mean miss of 25%. On 36 shifts of a host's atom with one or two known bonds changed, r²SCAN's mean miss was 0.63 eV, or 56% of the measured shifts' mean size (59% in HSE06 and 52% in PBEsol). Of the 34 that were measured at 0.3 eV or more, it gave 33 the right sign and 1 almost no shift, but it gave the smaller shift of Si–H in silicon the wrong sign. All are lines of O, C, Si, Ge or As, so no metal's line was checked, and none was measured at a lone defect in a bulk crystal. They are of the same bond at a surface, at an interface or in a film, where its strain, screening and charge differ. Our shift was too large in 13 of the 14 where our defect was charged (mostly O–H), and too small in 15 of the 22 where it was neutral. On 6 shifts between two forms of a guest, mostly in heavily doped or implanted samples, r²SCAN's mean miss was 2.55 eV (89%), with every sign right. Most of that miss is from two shifts in SiO₂ between forms of opposite charge, which it made about 2.5 times too large.", "known_error": "In our tests in r²SCAN, a cell about twice as large moved 35 shifts at 16 charged defects by a mean 0.02 eV (1.5% of their mean size) and at most 0.08, and 12 shifts at 6 neutral ones by a mean 0.04 eV (6%) and at most 0.15, at a deep defect in silicon. A cutoff of 600 eV with harder PAW files for the light elements moved 20 shifts by a mean 0.01 eV (0.7%). Like atoms' core levels in the perfect cells differ by up to 0.04 eV, and mostly by under 0.01, so a shift of under 0.1 eV means little. Searching 61 defects again, with three times the random moves, found a lower state at 7 of their 183 stable charges (4%).", "notes": ["Any electrons in the empty site are counted in its neighbours' Bader charges, and can be shared out unevenly among like atoms, so only their sum is reliable.", "This PAW file for As freezes the shallow 3d shell that holds the hole, which can put its shifts off, above all beside O or F. "], "lines": [{"line": "As 3d", "atom": "As1", "which": "the defect's own As", "neighbours_in_r²SCAN": "5 O at 1.94 to 2.01 Å", "Bader_charge_in_r²SCAN_e": 1.76, "against": "the line of As_Ge(+1) in the same crystal", "shift_eV": {"r²SCAN": -2.63, "HSE06": -2.51, "PBEsol": -2.44}, "agreement_between_methods": "The three methods agree on the sign. They span 0.19 eV, or 8% of their mean size.", "parts_in_r²SCAN_eV": {"initial_state": -2.91, "screening": 0.28}, "alignment_and_images_included_in_r²SCAN_eV": -0.57, "reference_sites_in_r²SCAN": [{"neighbours": "6 O at 1.83 to 1.86 Å", "Bader_charge_e": 2.79}]}, {"line": "O 1s", "atom": "O8", "which": "the O whose bonds the defect changes most, or one of several such, which is on or near a site of its own, 2.0 Å from the nearest part of the defect", "neighbours_in_r²SCAN": "2 Ge at 1.85 to 1.86 Å and 1 As at 2.01 Å", "Bader_charge_in_r²SCAN_e": -1.27, "against": "the line of O in the perfect crystal", "shift_eV": {"r²SCAN": -0.94, "HSE06": -0.97, "PBEsol": -0.89}, "agreement_between_methods": "The three methods agree on the sign. They span 0.08 eV, or 9% of their mean size.", "parts_in_r²SCAN_eV": {"initial_state": -0.69, "screening": -0.25}, "alignment_and_images_included_in_r²SCAN_eV": -0.26, "reference_sites_in_r²SCAN": [{"neighbours": "3 Ge at 1.88 to 1.91 Å", "Bader_charge_e": -1.29}]}, {"line": "Ge 2p", "atom": "Ge2", "which": "the Ge whose bonds the defect changes most, or one of several such, which is on or near a site of its own, 1.8 Å from the nearest part of the defect", "neighbours_in_r²SCAN": "5 O at 1.91 to 1.96 Å", "Bader_charge_in_r²SCAN_e": 1.98, "against": "the line of Ge in the perfect crystal", "shift_eV": {"r²SCAN": -1.3, "HSE06": -1.3, "PBEsol": -1.19}, "agreement_between_methods": "The three methods agree on the sign. They span 0.11 eV, or 9% of their mean size.", "parts_in_r²SCAN_eV": {"initial_state": -0.59, "screening": -0.71}, "alignment_and_images_included_in_r²SCAN_eV": -0.26, "reference_sites_in_r²SCAN": [{"neighbours": "6 O at 1.88 to 1.91 Å", "Bader_charge_e": 2.58}]}], "structure_in_r²SCAN": {"shape": "One As lies on a 6-fold site of Ge, with 5 O at 1.94 to 2.01 Å. A 3-fold site of O is empty, 1.83 Å from the As.", "largest_force_eV_per_Å": 0.02, "triplet_above_the_closed_shell_at_this_structure_and_k_point_eV": 1.64, "nearest_and_most_shifted_atoms": {"columns": "atom, x, y and z (Å from the defect's middle), Bader charge (e), and initial-state shift (eV; As 3d, Ge 2p and O 1s) from its own site in the perfect crystal, or for one of the defect's own atoms from its reference", "rows": ["As1 -0.647 -0.646 0.000 +1.76 -2.91", "Ge2 1.495 1.494 -1.308 +1.98 -0.59", "Ge3 1.496 1.495 1.309 +1.98 -0.59", "O4 -2.019 -2.020 0.000 -1.24 -0.06", "O5 -1.646 0.143 -1.554 -1.27 -0.69", "O6 -1.646 0.143 1.554 -1.27 -0.69", "O7 0.144 -1.646 -1.554 -1.27 -0.69", "O8 0.144 -1.646 1.554 -1.27 -0.69", "O9 2.481 2.479 0.000 -1.28 -0.77", "O10 0.126 2.861 1.418 -1.29 -0.27", "O11 2.862 0.125 1.418 -1.29 -0.27", "O12 0.126 2.861 -1.418 -1.29 -0.27", "O13 2.862 0.125 -1.418 -1.29 -0.27", "O14 0.641 0.640 2.849 -1.28 -0.42", "O15 0.641 0.639 -2.849 -1.28 -0.42", "Ge16 -0.698 -0.700 -2.904 +2.59 -0.47", "Ge17 -0.698 -0.699 2.904 +2.59 -0.47"]}, "references": {"As_Ge(+1)": "One As lies on a 6-fold site of Ge, with 6 O at 1.83 to 1.86 Å."}, "primitive_cell_Å": ["0.0000 0.0000 2.8701", "4.4116 0.0000 0.0000", "0.0000 4.4116 0.0000"], "supercell_matrix": [[3, 0, 2], [-3, 2, 0], [-3, 0, 2]], "nearest_image_Å": 12.3}, "run_times": ["r²SCAN relaxation in VASP, with core levels and a triplet's single point, 2 runs (143 to 144 atoms): 695 to 899 s each on 16 vCPUs (AMD EPYC, Intel Xeon).", "r²SCAN relaxation of the perfect cell in VASP, with core levels (144 atoms): 446 s on 16 vCPUs (AMD EPYC).", "r²SCAN single point in VASP, and its Bader charges in critic2, 3 runs (143 to 144 atoms): 398 to 471 s each on 16 vCPUs (AMD EPYC, Intel Xeon).", "r²SCAN single points without a core hole and with each, in VASP, from a semilocal warm-up, 4 runs (143 to 144 atoms): 334 to 795 s each on 16 vCPUs (AMD EPYC, Intel Xeon).", "HSE06 single point without a core hole, in VASP, from a semilocal warm-up, 3 runs (143 to 144 atoms): 1,291 to 1,445 s each on 16 vCPUs (AMD EPYC).", "HSE06 single point with a core hole, in VASP, from a semilocal warm-up, 6 runs (143 to 144 atoms): 765 to 1,387 s each on 16 vCPUs (AMD EPYC, Intel Xeon).", "PBEsol single points without a core hole and with each, in VASP, from a semilocal warm-up, 4 runs (143 to 144 atoms): 212 to 1,052 s each on 16 vCPUs (AMD EPYC).", "PBEsol single point without a core hole, in VASP, from a semilocal warm-up (144 atoms): 263 s on 16 vCPUs (AMD EPYC)."]}